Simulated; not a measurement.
{"formula": "Ba2CuMoO6", "space_group": "C2", "property": "orbital make-up of the electronic states", "method": {"name": "r²SCAN+U (U = 3 eV on Cu and 2.7 eV on Mo), with Löwdin's projections of the states", "program": "our DFT code", "known_error": "In our tests on eleven compounds of Cr to Ni, VASP's U, which acts on other orbitals than our DFT code's, gave the d states 1 to 9 points more of the valence edge, in one made the lowest empty state another band's, and moved the d states' centre up by up to 0.4 eV and the anion's p down by up to 0.6 in the five where those were compared, while another choice of orbitals often changes a share by 10 to 60% of itself."}, "notes": ["Our DFT code projects the states on free atoms' orbitals, made orthogonal by Löwdin's method, and our own script averages over energy, so counts and shares are approximate.", "A shell's centre is the mean energy of the middle 80% of its filled states, over all its element's atoms, and its marks are the means around their 10% and 90% points. Its count includes its share of the bonds, so a formally empty shell has one too.", "What a shell has below the lowest energy that is counted, as in the 2s bands of N, O and F, is left out, so its count can be short.", "Energies are from the valence-band top, and states are counted down to −12 eV, or −17 for Ba 5p. A shell may have gaps between its marks, so its centre is a mean and needn't be a level. Weight in a distant band can pull a mark far out, and the centre too.", "The U lowers the filled states of the shell that it acts on and raises the empty ones, so these figures depend on its size.", "The shares of the highest filled and the lowest empty state are means over any states that are degenerate with them. Those within 0.3 eV can differ, since a flatter band nearby can outweigh that state.", "The rest of the states lies in shells that aren't named, such as most elements' outer s, or in no orbital, as between the atoms. Most metals' empty p shells aren't projected on, so their neighbours' counts and shares take in part of that weight.", "The empty d shell of Ba is projected on for the shares, and not for the counts.", "The d shell of Ba is wide enough to take in part of the neighbours' states, so its weight in the filled states can be too high.", "These states are calculated without spin–orbit coupling, which would split Ba 5p.", "The remaining notes are on the crystal's structure and ground state.", "In our tests on ten oxides and oxychlorides of divalent Cu, the gap in r²SCAN with a U missed measured ones by 0.4 eV on average, and was from 1.0 too narrow to 0.4 too wide.", "r²SCAN+U can choose the wrong magnetic order, or give one to a crystal that really has none.", "With a U, an order of the d orbitals can distort a crystal far more than it really does."], "caution": "The crystal's structure or ground state is in some doubt; see the notes after the results.", "values": {"filled_shells": {"Ba 5p": {"electrons_per_atom": 5.9, "centre_eV": -10.91, "lower_mark_eV": -11.2, "upper_mark_eV": -9.8}, "Cu 3d": {"electrons_per_atom": 9.2, "centre_eV": -3.45, "lower_mark_eV": -5.3, "upper_mark_eV": -1.0}, "Mo 4d": {"electrons_per_atom": 3.3, "centre_eV": -4.46, "lower_mark_eV": -5.7, "upper_mark_eV": -2.9}, "O 2p": {"electrons_per_atom": 5.1, "centre_eV": -2.4, "lower_mark_eV": -5.0, "upper_mark_eV": -0.7}}, "shares_within_0.3_eV_of_the_valence_band_top_percent": {"O 2p": 72, "Cu 3d": 22, "Ba 5d": 2, "Mo 4d": 1, "the rest": 3}, "shares_within_0.3_eV_of_the_conduction_band_bottom_percent": {"Cu 3d": 55, "O 2p": 28, "Mo 4d": 9, "Ba 5d": 2, "the rest": 5}, "shares_of_the_highest_filled_state_percent": {"O 2p": 74, "Cu 3d": 22, "Ba 5d": 1, "Mo 4d": 1, "the rest": 3}, "shares_of_the_lowest_empty_state_percent": {"Cu 3d": 53, "O 2p": 26, "Mo 4d": 13, "Ba 5d": 3, "the rest": 5}}, "structure": {"cell": {"a": 9.962, "b": 5.846, "c": 10.102, "beta": 109.28}, "sites": [["Ba", "4c", 0.1249, 0, 0.3788], ["Ba", "4c", 0.2129, 0.4694, 0.1466], ["Cu", "4c", 0.0984, 0.4635, 0.7822], ["Mo", "2a", 0, 0.9521, 0], ["Mo", "2b", 0, 0.5155, 0.5], ["O", "4c", 0.0418, 0.171, 0.8843], ["O", "4c", 0.0537, 0.7071, 0.8941], ["O", "4c", 0.098, 0.4961, 0.364], ["O", "4c", 0.1195, 0.2765, 0.6209], ["O", "4c", 0.1285, 0.7385, 0.5991], ["O", "4c", 0.1946, 0.9541, 0.1238]], "relaxed_in": "r²SCAN+U (U = 3 eV on Cu and 2.7 eV on Mo)", "starting_structure": "a calculated one from the Alexandria database"}, "ground_state": {"method": "r²SCAN+U", "program": "our DFT code", "energy_above_hull_meV_per_atom": 35, "magnetic_order": "antiferromagnetic"}, "notes_on_the_results": {"notes": ["The highest energy at which Ba 5p holds most of the states is −10.58 eV, and the next band begins 4.40 eV above that.", "The remaining notes are on the crystal's structure and ground state.", "The crystal's relaxation began in space group R-3m with 20 atoms in the primitive cell, and didn't keep that symmetry.", "The electrons with a U may settle in several states, and this is the lowest that a search found in this cell."]}, "run_times": {"this_property": ["Our DFT code, r²SCAN+U single point with density of states, 2 runs (40 atoms, 75 k-points, 363-point k-mesh for the density of states, spin-polarised): 7.6 to 17 min each on 16 vCPUs (AMD EPYC).", "Of these, the runs added for the analysis of the shells (methods run: r²SCAN+U) used 4.6 vCPU-hours.", "Of these, the runs added for the analysis of the band edges (methods run: r²SCAN+U) used 2.0 vCPU-hours.", "A calculation may also rest on runs that weren't added for it."]}}